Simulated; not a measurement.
{"formula": "Na3Sc2(BO3)3", "space_group": "R-3c", "property": "phonon spectrum", "method": {"name": "harmonic phonons by finite displacements in r²SCAN", "program": "Our DFT code for the forces and phonopy 4.13 for the interpolation, with our own scripts for the force constants and sums", "known_error": "In our tests of r²SCAN, 11 of 136 crystals with a measured structure had an imaginary mode, and in 7 crystals whose lowest mode was at 20i to 73i cm⁻¹, VASP's lay within 9 cm⁻¹ of it."}, "notes": ["The force constants are from frozen waves at 4 distinct wavevectors, on a superlattice that is at least 16 Å across.", "The LO–TO splitting is from Born charges and ε∞ found by perturbation theory in our DFT code with r²SCAN.", "The optical frequencies at Γ are without the shift of the longitudinal modes.", "The zone's boundary is listed only where a wave doubles the cell.", "The dispersion's lines are in the reciprocal axes of the conventional cell, and run from Γ up to the wave that doubles the primitive cell. A point with * is interpolated, which is least sure for the lowest branches, and can make a real mode imaginary. At ζ = 0 the longitudinal modes have their shift for that direction. Only the lowest and the highest modes are listed, and … stands for the rest.", "A negative frequency is an imaginary one.", "Wavevectors q are in the reciprocal axes of the conventional cell.", "The remaining notes are on the crystal's structure and ground state.", "The gap in r²SCAN is typically 20 to 30% too narrow, by our tests."], "caution": "Some of these results are doubtful; see the notes after them.", "structure": {"cell": {"a": 8.579, "c": 20.017}, "sites": [["Na", "18e", 0.3326, 0, 0.25], ["Sc", "12c", 0, 0, 0.1726], ["B", "18e", 0.6597, 0, 0.25], ["O", "18e", 0.8207, 0, 0.25], ["O", "36f", 0.0303, 0.2204, 0.1251]], "relaxed_in": "r²SCAN", "starting_structure": "a measured one from the Crystallography Open Database"}, "values": {"has_imaginary_modes": true, "most_imaginary_frequency_cm-1": -45, "most_imaginary_at": "Γ", "highest_frequency_cm-1": 1428, "optical_frequencies_at_gamma_cm-1": [-45, -26, -26, 39, 39, 76, 90, 90, 92, 92, 103, 107, 112, 112, 137, 147, 147, 152, 152, 168, 168, 174, 174, 176, 185, 186, 195, 211, 211, 220, 227, 233, 233, 233, 236, 236, 242, 242, 243, 252, 252, 262, 275, 275, 290, 296, 307, 309, 309, 314, 314, 328, 328, 344, 356, 356, 368, 387, 387, 389, 399, 399, 435, 618, 618, 624, 624, 625, 625, 626, 640, 642, 643, 643, 646, 728, 728, 728, 736, 736, 742, 1012, 1012, 1013, 1013, 1019, 1038, 1231, 1231, 1232, 1232, 1253, 1256, 1256, 1270, 1270, 1330, 1356, 1396], "highest_longitudinal_frequency_at_gamma_cm-1": 1422, "frequencies_at_zone_boundary_cm-1": {"q = (1/2, 0, 1/2)": [-23, -23, 49, 49, 72, 72, 85, 85, 91, 91, 97, 97, 106, 106, 123, 123, 126, 126, 131, 131, 142, 142, 155, 155, 164, 164, 175, 175, 202, 202, 206, 206, 211, 211, 216, 216, 234, 234, 244, 244, 248, 248, 255, 255, 265, 265, 273, 273, 308, 308, 312, 312, 324, 324, 340, 340, 356, 356, 362, 362, 378, 378, 402, 402, 452, 452, 620, 620, 622, 622, 630, 630, 636, 636, 638, 638, 650, 650, 728, 728, 732, 732, 742, 742, 1012, 1012, 1016, 1016, 1027, 1027, 1234, 1234, 1238, 1238, 1256, 1256, 1260, 1260, 1330, 1330, 1407, 1407], "q = (0, 1/2, 1)": [26, 49, 51, 52, 64, 77, 78, 79, 79, 82, 82, 94, 103, 109, 113, 120, 124, 136, 141, 145, 149, 153, 154, 157, 180, 181, 182, 187, 193, 196, 203, 203, 204, 205, 212, 216, 220, 224, 236, 243, 245, 253, 253, 254, 270, 272, 275, 285, 298, 308, 313, 315, 316, 328, 338, 339, 340, 351, 354, 369, 384, 404, 410, 418, 426, 436, 616, 618, 618, 624, 625, 630, 634, 640, 642, 648, 648, 649, 728, 730, 732, 735, 740, 740, 1012, 1013, 1019, 1021, 1022, 1026, 1232, 1235, 1239, 1246, 1257, 1258, 1258, 1261, 1304, 1316, 1415, 1417], "q = (0, 0, 3/2)": [49, 49, 49, 49, 72, 72, 75, 75, 75, 75, 99, 99, 99, 99, 103, 103, 149, 149, 154, 154, 154, 154, 171, 171, 171, 171, 184, 184, 192, 192, 211, 211, 211, 211, 213, 213, 236, 236, 236, 236, 245, 245, 257, 257, 257, 257, 272, 272, 306, 306, 316, 316, 316, 316, 337, 337, 360, 360, 360, 360, 378, 378, 378, 378, 480, 480, 620, 620, 620, 620, 630, 630, 638, 638, 638, 638, 647, 647, 731, 731, 731, 731, 743, 743, 1013, 1013, 1013, 1013, 1029, 1029, 1236, 1236, 1236, 1236, 1259, 1259, 1259, 1259, 1287, 1287, 1428, 1428]}, "dispersion_cm-1": {"(ζ, 0, 0)": {"ζ = 0": [-45, -26, -26, 0, 0, 0, 39, 44, 76, 90, 90, 92, 92, 103, 107, 112, 112, 137, 147, 149, "…", 1270, 1270, 1330, 1356, 1396, 1403], "ζ = 3/4*": [20, 20, 51, 59, 62, 64, 73, 75, 88, 91, 94, 95, 97, 102, 114, 121, "…", 1264, 1293, 1316, 1418, 1420], "ζ = 3/2": [26, 49, 51, 52, 64, 77, 78, 79, 79, 82, 82, 94, 103, 109, 113, 120, "…", 1261, 1304, 1316, 1415, 1417]}, "(ζ, ζ, 0)": {"ζ = 0": [-45, -26, -26, 0, 0, 0, 39, 44, 76, 90, 90, 92, 92, 103, 107, 112, 112, 137, 147, 149, "…", 1270, 1270, 1330, 1356, 1396, 1403], "ζ = 1/3*": [33, 42, 46, 46, 67, 79, 82, 83, 88, 91, 93, 99, 106, 108, 114, "…", 1261, 1321, 1324, 1408, 1414], "ζ = 1/2": [26, 49, 51, 52, 64, 77, 78, 79, 79, 82, 82, 94, 103, 109, 113, 120, "…", 1261, 1304, 1316, 1415, 1417]}, "(0, 0, ζ)": {"ζ = 0": [-45, -26, -26, 0, 0, 0, 39, 39, 76, 90, 90, 92, 92, 106, 112, 112, 136, 137, 147, 147, 152, 152, 168, 168, 174, 174, "…", 1256, 1256, 1270, 1270, 1356, 1396, 1422], "ζ = 3/4*": [15, 31, 31, 39, 39, 55, 55, 74, 74, 84, 84, 100, 102, 102, 112, 112, 132, 136, 136, 143, 158, 158, 164, 164, "…", 1262, 1266, 1266, 1325, 1417, 1425], "ζ = 3/2": [49, 49, 49, 49, 72, 72, 75, 75, 75, 75, 99, 99, 99, 99, 103, 103, 149, 149, 154, 154, 154, 154, 171, 171, 171, 171, 184, 184, 192, 192, 211, 211, 211, 211, 213, 213, 236, 236, 236, 236, 245, 245, 257, 257, 257, 257, "…", 1029, 1029, 1236, 1236, 1236, 1236, 1259, 1259, 1259, 1259, 1287, 1287, 1428, 1428]}}, "density_of_states": {"bin_width_cm-1": 100, "percent_of_modes": [11, 18, 18, 14, 3, 0, 12, 6, 0, 0, 6, 0, 8, 2, 2], "percent_imaginary": 0.6}, "mean_frequency_cm-1": null, "zero_point_energy_meV_per_atom": null, "vibrational_entropy_J_per_K_mol_atoms": null, "isochoric_heat_capacity_J_per_K_mol_atoms": null}, "ground_state": {"method": "r²SCAN", "program": "our DFT code", "energy_above_hull_meV_per_atom": 4, "magnetic_order": "none"}, "notes_on_the_results": {"notes": ["There are imaginary modes at 2 of the 4 wavevectors that were calculated. The lowest calculated mode is 45i cm⁻¹ at Γ. It has 62% of its kinetic energy on O and 37% on Na, and moves the atoms mostly perpendicular to c. So the crystal would distort at 0 K, unless zero-point motion prevents it. Heat can make such a structure stable, which harmonic phonons can't show.", "The sums over the modes don't count as values, since they need every mode to be real. With every imaginary mode, which is 0.6% of all, taken as a real one of the same size, the sums over the zone give a mean frequency of 468 cm⁻¹, a zero-point energy of 87.1 meV per atom, and at 298 K an entropy of 20.1 and a heat capacity of 17.0 J/(K·mol of atoms). The lowest gap in the spectrum runs from 491 to 616 cm⁻¹."]}, "run_times": {"this_property": ["Our DFT code, r²SCAN single point (34 atoms, 32 k-points): 20 s on 4 vCPUs (AMD EPYC).", "Our DFT code, r²SCAN single point, 84 runs: from 11 s (34 atoms, 32 k-points) to 74 s (68 atoms, 16 k-points) on 16 vCPUs, summing to 34 min.", "Our DFT code, r²SCAN DFPT permittivity and Born charges with their ground state (34 atoms, 3×3×3 k-mesh, further k-points of its own for the field's response): 17 s on 16 vCPUs (AMD EPYC).", "phonopy, phonon spectrum and thermal properties from given force constants (34 atoms): 6 s on 4 vCPUs (AMD EPYC).", "phonopy, phonon density of states from given force constants (34 atoms): 3 s on 4 vCPUs (AMD EPYC).", "phonopy, phonon dispersion from given force constants (34 atoms): 2 s on 4 vCPUs (AMD EPYC).", "Together these used 9.3 vCPU-hours."]}}